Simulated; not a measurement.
{"formula": "CdP4", "space_group": "P2_1/c", "property": "point defect", "of": {"defect": "S on P's site", "site": ["P", "4e", 0.2623, 0.2104, 0.7519]}, "method": {"name": "HSE06 supercell at one k-point, with the atoms held where r²SCAN left them after a search in PBEsol, and corrected for its size", "program": "VASP 6.6.1, with our DFT code for the band gap and the permittivities, and pydefect 0.10.1 for the correction"}, "notes": ["Only the nearest neighbours are listed, so longer bonds may be left out."], "caution": "Some of these results are doubtful; see the notes after them.", "values": {"host_band_gap_eV": 1.03}, "structure": {"cell": {"a": 5.289, "b": 5.176, "c": 7.66, "beta": 99.41}, "sites": [["Cd", "2a", 0, 0, 0], ["P", "4e", 0.2623, 0.2104, 0.7519], ["P", "4e", 0.3995, 0.602, 0.1003]], "relaxed_in": "r²SCAN", "starting_structure": "a measured one from the Crystallography Open Database"}, "ground_state": {"method": "r²SCAN", "program": "our DFT code", "energy_above_hull_meV_per_atom": 0, "magnetic_order": "none"}, "repeats": [{"of": "the study of a defect in HSE06", "report": ["Where the record gives no value, any figure that this repeat has for it isn't a value either.", "Our DFT code repeated one HSE06 run for each charge that counts, on the structure that was picked from VASP's runs, with its own PAW files. Counting from the valence-band top, it has (+1/−1) unsettled at 0.68 eV (unsettled at 0.69 eV). VASP's values are in brackets. The gap, the step from the supercell's k-point to the true valence-band top and the permittivity weren't repeated. Our DFT code's orbitals weren't examined, so VASP's runs decide which states count."], "run_times": {"this_calculation": ["Our DFT code, HSE06 single point, 3 runs (50 atoms, 1 k-point): from 30 s to 40 s (both of those: charged cell) on 16 vCPUs (AMD EPYC), summing to 1.7 min.", "pydefect, finite-size charge corrections, 2 runs: 3 s each on 4 vCPUs (AMD EPYC).", "Our DFT code, r²SCAN single point with band energies (10 atoms, 90 k-points, bands at 26 k-points): 13 s on 4 vCPUs (AMD EPYC).", "Together these used 29 vCPU-minutes."]}}], "notes_on_the_results": {"notes": ["Charges from +1 to −1 were calculated, in a supercell of 50 atoms whose images lie 10.0 Å apart. There, at one mean-value k-point, away from Γ, VASP relaxed 13 defect structures with PBEsol, and then, with r²SCAN, the best at each charge that the defect held. A relaxation stops, often at its first step in the second functional, once it is predicted to gain under 4 meV more in the first or 8 meV in the second, and that gain is counted. One that runs out of steps may have up to 50 meV left. The size correction (after Kumagai and Oba) uses a static permittivity of 16 to 26 by axis. Of two sites it is on the one that is lowest at a charge of +1, by 0.71 eV in PBEsol. Its other charges were started only there, and on another site its levels may differ.", "VASP then ran HSE06 on two of the defect's structures and on the perfect cell, with the atoms held. Those are the states that were stable in r²SCAN or might become so, and the hybrid hasn't tested any other charge. The valence-band top is the perfect cell's highest level, moved by r²SCAN's step from its k-point to the true top, and the gap of 1.0 eV is HSE06's by our DFT code.", "As the Fermi level rises through the gap, the defect's charge seems to go from +1 to −1. (+1/−1) isn't settled: at a charge of 0, not every starting structure settled in the search for a distortion that traps its electron. Whatever that state's energy, the charges +1 and −1 cross 0.69 eV above the valence-band top and 0.33 eV below the conduction-band bottom, so the donor level is at least that deep. The charge of −1 may not be stable at all, since the state at a charge of 0 may lie lower.", "Counting from the valence-band top, the study from r²SCAN's energies, in the same gap, has (+1/−1) unsettled at 0.65 eV.", "At a charge of +1, it has 2 P at 2.13 to 2.17 Å and 1 Cd at 2.84 Å, where P had 2 P at 2.18 Å and 1 Cd at 2.65 Å. At a charge of −1, it has 1 P at 2.10 Å and 1 Cd at 2.59 Å, where P had 2 P at 2.18 Å and 1 Cd at 2.65 Å (of which 1 P is now 3.13 Å away), and lies 1.0 Å off the site.", "Not every starting structure settled in the search for a distortion that traps an electron at a charge of +1, so a lower state at a charge of 0 may have been missed.", "The remaining notes are on the crystal's structure and ground state.", "At its size, the gap in r²SCAN is typically 20 to 40% too narrow, by our tests, and can be under half the real one."], "on_the_method": {"known_error": "Twenty donors' levels were 0.13 eV from measured ones on average, but the eight deeper than 0.1 eV were 0.3 off and the worst 1.2."}}, "run_times": {"this_property": ["Our DFT code, r²SCAN single point (10 atoms, 48 k-points): 8 s on 4 vCPUs (AMD EPYC).", "Our DFT code, HSE06 single point with band energies (10 atoms, 72 k-points, bands at 5 k-points): 91 s on 16 vCPUs (AMD EPYC).", "Our DFT code, r²SCAN single point with band energies (10 atoms, 90 k-points, bands at 4 k-points): 10 s on 4 vCPUs (AMD EPYC).", "Our DFT code, r²SCAN DFPT Γ-point phonons, permittivity and Born charges with their ground state (10 atoms, 120 k-points, 486-point k-mesh for the density and further k-points of its own for the field's response): 78 s on 16 vCPUs (AMD EPYC).", "Our DFT code, r²SCAN DFPT Γ-point phonons with their ground state (10 atoms, 420 k-points): 64 s on 16 vCPUs (AMD EPYC).", "pydefect, finite-size charge corrections, 14 runs: 2 to 4 s each on 4 vCPUs, summing to 32 s.", "Its runs, timed or not, include those on the perfect crystal, and the semilocal search for the defect's structures."]}}